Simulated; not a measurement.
{"formula": "Ni8Sn", "space_group": "I4/mmm", "property": "relaxed structure and formation energy", "method": {"name": "r²SCAN", "program": "dft", "known_error": "On magnetic metals in our tests, it missed measured formation enthalpies by 0.08 eV per atom and volumes by 2% on average. Its competing phases and elements may have used any of our builds. Put on one zero, their energies agreed within 0.13 meV per atom in nine of ten, but about one magnetic run in fifty ended in another state."}, "notes": ["A learned potential took the relaxation's first steps, and DFT finished it. No distortion of lower symmetry was looked for, except any that an order of spins or orbitals brings, so the crystal may be unstable against one.", "The values with spin–orbit coupling rest on a further run, with no atom moved and the spins started along c. All the others leave it out.", "The hull is built from a list of measured and predicted phases of these elements, in the same method. Most of those were relaxed by a learned potential and then loosely by DFT, which in a few left the potential's cell as it was.", "In our tests the cohesive energies of 22 transition metals missed by 0.4 eV per atom on average, and a compound carries its elements' errors in proportion.", "The states at the Fermi level are averaged over about 0.1 eV.", "A label such as Ni1 counts that element's sites, in the structure's order.", "The formation energy is relative to ferromagnetic fcc Ni and grey Sn.", "Our list of phases has no other structure of this formula, so none was compared.", "r²SCAN puts grey tin, the reference for Sn, about 0.1 eV per atom too far below white tin, the metal (against the real difference in Mehl et al., arXiv:2010.07168). So a metal's formation energy can be about 0.1 eV too high for each Sn atom, as our fit to measured intermetallics also finds, with a wide scatter. That changes its energy above the hull only where elemental Sn is a competing phase.", "r²SCAN can give a metal moments that are too large, or that the real one lacks, and can choose the wrong order."], "structure": {"cell": {"a": 7.576, "c": 3.593}, "sites": [["Ni", "8h", 0.3264, 0.3264, 0], ["Ni", "8i", 0.3412, 0, 0], ["Sn", "2a", 0, 0, 0]], "relaxed_in": "r²SCAN", "before_relaxation": {"source": "a calculated one from the Alexandria database", "space_group": "I4/mmm", "cell": {"a": 7.656, "c": 3.624}, "sites": [["Ni", "8h", 0.3262, 0.3262, 0], ["Ni", "8i", 0.3409, 0, 0], ["Sn", "2a", 0, 0, 0]]}}, "values": {"formation_energy_eV_per_atom": -0.005, "energy_above_hull_meV_per_atom": 54, "cohesive_energy_eV_per_atom": 4.5, "band_gap_eV": 0.0, "states_at_fermi_level_per_eV_per_atom": 1.03, "unenhanced_sommerfeld_coefficient_mJ_per_K2_per_mol_of_atoms": 2.43, "density_g_per_cm3": 9.47, "volume_Å3_per_atom": 11.46, "magnetic_order": "ferromagnetic", "kind_of_order_is_decided_in_this_method": true, "net_moment_μB_per_formula_unit": 4.2, "formation_energy_with_spin_orbit_eV_per_atom": -0.005, "band_gap_with_spin_orbit_eV": 0.0, "states_at_fermi_level_with_spin_orbit_per_eV_per_atom": 1.02, "dimensions_of_bonding": 3, "is_polar": false, "nearest_neighbours_Å": {"Ni–Ni": 2.41, "Ni–Sn": 2.58}, "neighbours": {"Ni1": "10 Ni at 2.43 to 2.63 Å and 2 Sn at 2.59 Å [cuboctahedron]", "Ni2": "11 Ni at 2.41 to 2.56 Å and 1 Sn at 2.58 Å [cuboctahedron]", "Sn": "12 Ni (4 at 2.58 and 8 at 2.59 Å) [cuboctahedron]"}, "shortest_distances_of_other_pairs_Å": {"Sn–Sn": 3.59}, "lowest_mixture_of_other_formulas": [{"formula": "Ni", "share_of_atoms": 0.722}, {"formula": "Ni3Sn2", "space_group": "Pnma", "share_of_atoms": 0.278, "formation_energy_eV_per_atom": -0.215, "structure_is_from": "the Materials Project"}], "energy_above_that_mixture_meV_per_atom": 54}, "notes_on_the_results": {"notes": ["The relaxed crystal is itself among the listed phases, one from Alexandria."]}, "run_times": {"relaxation_and_ground_state": ["The learned potential PET-OMat, first guess at the structure, which DFT may not use (9 atoms): 10 s on 4 vCPUs (AMD EPYC).", "r²SCAN single point, 5 runs (9 atoms): from 6 s (81 k-points, spin-polarised) to 28 s (1,029 k-points, spin-polarised) on 4 vCPUs (AMD EPYC), summing to 77 s.", "r²SCAN single point, 6 runs (spin-polarised): from 10 s (18 atoms, 324 k-points, light settings) to 50 s (18 atoms, 448 k-points) on 16 vCPUs (AMD EPYC), summing to 2.3 min.", "r²SCAN relaxation (9 atoms, 375 k-points, spin-polarised, 5 steps): 8 s on 16 vCPUs (AMD EPYC).", "r²SCAN single point (9 atoms, 648 k-points, spin-polarised, light settings): 81 s on 4 vCPUs (AMD EPYC).", "r²SCAN single point, 3 runs (9 atoms, 648 k-points, spin-polarised, light settings): 60 to 80 s each on 16 vCPUs (AMD EPYC), summing to 3.6 min.", "r²SCAN relaxation (18 atoms, 192 k-points, spin-polarised, 6 steps): 2.8 min on 16 vCPUs (AMD EPYC).", "r²SCAN single point with band energies (9 atoms, 1,029 k-points, bands at 229 k-points, spin-polarised): 17 s on 16 vCPUs (AMD EPYC).", "r²SCAN single point with density of states (9 atoms, 192 k-points, 1,536-point k-mesh for the density of states, spin-polarised): 12 s on 16 vCPUs (AMD EPYC).", "r²SCAN+SOC single point with density of states (9 atoms, 192 k-points, 1,536-point k-mesh for the density of states): 35 s on 16 vCPUs (AMD EPYC).", "Together these used 2.8 vCPU-hours."]}}